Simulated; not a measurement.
{"film": "amorphous Ga–Zn oxide (Ga:Zn = 1:1)", "defect": "two H in an oxygen vacancy", "method": "Plane-wave PAW DFT in VASP 6.6.1, with the potentials In_d, Ga_d_GW, Zn, O and H, at 450 eV, in a periodic amorphous cell of about 72 metal atoms, made self-consistent at the one k-point (¼, ¼, ¼). Each run begins with a rough one in PBEsol, which in a charged cell gives a BRMIX warning, as it starts from neutral atoms. Every run is a single point at a structure that r²SCAN relaxed in our DFT code, in a cell that a learned potential had quenched. A defect's structure is a minimum from a search about one site. It needn't be the lowest there, nor its charge the stable one. The cell has one defect for about 100 O, and a uniform background cancels any charge. Its O are matched to the perfect film's by the least movement, which also names any vacant site, and a distance from the defect is from the nearest of that site and its H. r²SCAN and LAK are meta-GGAs, and HSE06 is a screened hybrid. A quadrupole coupling, as NMR sees it, is C_Q = eQV_zz/h, where V_zz is the largest principal value in size of the electric field gradient at the nucleus, with the atoms at rest and no spin. η is that tensor's asymmetry, from 0 to 1, and near 1 the sign of C_Q means little. Q is 2.85783 for ²H, −25.58 for ¹⁷O, 772 for ¹¹⁵In, 107 for ⁷¹Ga and 122 for ⁶⁷Zn, in mb (Pyykkö, Mol. Phys. 116, 1328, 2018), the last good to 8%. The cores are frozen, so their polarisation is left out. The atoms described are any H, any hydroxyl's O, the nearest metal to any H on metal and, where electrons are trapped, the nearby metal or pair of metals whose spheres gain most s electrons in r²SCAN. Beside an H, those must also match the metals that hold the electrons in our DFT code. If that leaves no O or no metal, the most changed one is added, which is that within 4 Å whose 1s level the defect moves most, up or down. In, Ga and Zn count as bonded to O within 2.65, 2.35 and 2.5 Å, and to H within 2.45, 2.2 and 2.25, and H to O within 1.3. Sites with no such form, which can be most of them, give no value. Two sites that lead to one form count once, and a quantity is over those that have it in all its methods.", "film's_making": "The film is modelled by 8 cubic, periodic and stoichiometric cells of 162 atoms, with no surface and no hydrogen of their own. A learned potential cooled each from a melt, at 10 K/ps from 1,900 to 700 K, at no pressure. r²SCAN relaxed the cells to zero pressure, though a cube keeps a shear stress of about 1 GPa, and aged them: it put a vacancy (neutral, and +2) or a proton at each O, or a hydride beside each metal atom, relaxed, undid that and relaxed again, and kept any form that was over 0.04 eV lower with no O–O or metal–metal bond. A wider search can still find lower ones. A sputtered or ALD film isn't made so, and its structure may differ.", "known_errors": "Against PySCF's r²SCAN with all electrons in 11 small molecules, the gradients at In, Ga and Zn were on average 10 to 12% too small with the usual potentials, and 2 to 4% with semicore ones, which free the next s and p shells. With either they were about 4% too small at O, and 3% too large at H. In four cells of amorphous InGaZnO₄, semicore potentials raised In's by 10%, Ga's by 9% and Zn's by 4%. No value here is corrected for that. In five defects' cells with the usual potentials, a cutoff of 600 eV or four k-points moved an element's in r²SCAN by under 1% on average. No larger cell was tried, and no second code has repeated a film.", "lab_check": "Against seven measured couplings of Zn, Ga and O in crystalline oxides and hydroxides, r²SCAN's median miss was 20%, which misses our bar of 15%, LAK's 20% and HSE06's 18%. r²SCAN's were 20 to 26% too small at three Ga, 43% at the one Zn, and up to 17% too large at three O. With semicore potentials, which we tried afterwards, its median miss was 18%. We found none at In or H, or in a film.", "summary_of": "Quadrupole couplings", "density_g/cm³": 5.17, "cells": 8, "the size of ²H's C_Q at a hydroxyl's H at charge +2, in MHz": {"values": 8, "how_many_of_those_are_of_a_form_that": {"leaves a lasting rearrangement of the film": 2}, "mean": {"r²SCAN": 0.269, "LAK": 0.269, "HSE06": 0.27}, "standard_deviation": {"r²SCAN": 0.018, "LAK": 0.019, "HSE06": 0.018}, "least": {"r²SCAN": 0.242, "LAK": 0.242, "HSE06": 0.243}, "most": {"r²SCAN": 0.3, "LAK": 0.301, "HSE06": 0.302}, "mean_by_the_atom's_neighbours,_or_for_a_hydroxyl's_H_by_its_O's": {"Ga2 (3 values)": {"r²SCAN": 0.273, "LAK": 0.273, "HSE06": 0.275}, "Zn3 (3 values)": {"r²SCAN": 0.254, "LAK": 0.254, "HSE06": 0.256}}}, "the size of ²H's C_Q at an H on metal at charge +2, in MHz": {"values": 8, "how_many_of_those_are_of_a_form_that": {"leaves a lasting rearrangement of the film": 2}, "mean": {"r²SCAN": 0.074, "LAK": 0.077, "HSE06": 0.077}, "standard_deviation": {"r²SCAN": 0.016, "LAK": 0.017, "HSE06": 0.016}, "least": {"r²SCAN": 0.055, "LAK": 0.057, "HSE06": 0.057}, "most": {"r²SCAN": 0.111, "LAK": 0.114, "HSE06": 0.113}}, "the size of ²H's C_Q at an H on metal at charge 0, in MHz": {"values": 16, "how_many_of_those_are_of_a_form_that": {"leaves a lasting rearrangement of the film": 6}, "mean": {"r²SCAN": 0.071, "LAK": 0.074, "HSE06": 0.073}, "standard_deviation": {"r²SCAN": 0.019, "LAK": 0.019, "HSE06": 0.019}, "least": {"r²SCAN": 0.037, "LAK": 0.038, "HSE06": 0.038}, "most": {"r²SCAN": 0.101, "LAK": 0.105, "HSE06": 0.103}}, "the size of ¹⁷O's C_Q at a hydroxyl's O at charge +2, in MHz": {"values": 8, "how_many_of_those_are_of_a_form_that": {"leaves a lasting rearrangement of the film": 2}, "mean": {"r²SCAN": 6.42, "LAK": 6.42, "HSE06": 6.54}, "standard_deviation": {"r²SCAN": 1.01, "LAK": 0.81, "HSE06": 1.03}, "least": {"r²SCAN": 4.73, "LAK": 4.92, "HSE06": 4.83}, "most": {"r²SCAN": 7.52, "LAK": 7.26, "HSE06": 7.68}, "mean_by_the_atom's_neighbours,_or_for_a_hydroxyl's_H_by_its_O's": {"Ga2 (3 values)": {"r²SCAN": 7.35, "LAK": 7.13, "HSE06": 7.5}, "Zn3 (3 values)": {"r²SCAN": 5.39, "LAK": 5.61, "HSE06": 5.48}}}, "the size of ¹⁷O's C_Q at the most changed O within 4 Å at charge 0, in MHz": {"values": 8, "how_many_of_those_are_of_a_form_that": {"leaves a lasting rearrangement of the film": 3}, "mean": {"r²SCAN": 4.79, "LAK": 4.48, "HSE06": 4.95}, "standard_deviation": {"r²SCAN": 1.06, "LAK": 0.99, "HSE06": 1.1}, "least": {"r²SCAN": 2.53, "LAK": 2.4, "HSE06": 2.57}, "most": {"r²SCAN": 5.54, "LAK": 5.21, "HSE06": 5.72}}, "the size of ⁶⁷Zn's C_Q at the nearest metal to an H on metal at charge 0, in MHz": {"values": 7, "how_many_of_those_are_of_a_form_that": {"leaves a lasting rearrangement of the film": 2}, "mean": {"r²SCAN": 19.5, "LAK": 19.8, "HSE06": 20.1}, "standard_deviation": {"r²SCAN": 6.0, "LAK": 6.1, "HSE06": 6.2}, "least": {"r²SCAN": 11.1, "LAK": 11.3, "HSE06": 11.5}, "most": {"r²SCAN": 30.6, "LAK": 31.0, "HSE06": 31.5}}, "the size of ⁷¹Ga's C_Q at the nearest metal to an H on metal at charge +2, in MHz": {"values": 7, "how_many_of_those_are_of_a_form_that": {"leaves a lasting rearrangement of the film": 2}, "mean": {"r²SCAN": 16.5, "LAK": 16.5, "HSE06": 17.2}, "standard_deviation": {"r²SCAN": 5.5, "LAK": 5.4, "HSE06": 5.5}, "least": {"r²SCAN": 10.2, "LAK": 10.2, "HSE06": 10.8}, "most": {"r²SCAN": 26.2, "LAK": 25.8, "HSE06": 26.7}}, "the size of ⁷¹Ga's C_Q at the nearest metal to an H on metal at charge 0, in MHz": {"values": 9, "how_many_of_those_are_of_a_form_that": {"leaves a lasting rearrangement of the film": 4}, "mean": {"r²SCAN": 20.0, "LAK": 19.9, "HSE06": 20.5}, "standard_deviation": {"r²SCAN": 7.3, "LAK": 7.2, "HSE06": 7.4}, "least": {"r²SCAN": 8.8, "LAK": 8.8, "HSE06": 9.2}, "most": {"r²SCAN": 32.4, "LAK": 32.2, "HSE06": 33.1}, "mean_by_the_atom's_neighbours,_or_for_a_hydroxyl's_H_by_its_O's": {"3 O and 1 H (6 values)": {"r²SCAN": 20.4, "LAK": 20.2, "HSE06": 21.0}, "4 O and 1 H (3 values)": {"r²SCAN": 19.2, "LAK": 19.3, "HSE06": 19.6}}}}